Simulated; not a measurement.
{"formula": "Au3NbTe2Se2", "space_group": "Cmm2", "property": "large polarons", "method": {"name": "r²SCAN+rVV10, by Fröhlich's model and Feynman's solution of it, from the band masses, the Born charges and the vibrations at Γ, with the response to a field in r²SCAN", "program": "dft", "known_error": "In our tests on six simple semiconductors and halides, the electrons' coupling lay within 20% of the value that follows from measurements in five (listed by Devreese, arXiv:cond-mat/0004497) and was half of it in CuCl (whose measured phonon we took from memory), and holes, edges of d or f bands and compounds of Pb, Bi or Po weren't tested."}, "notes": ["Spin–orbit coupling is left out. Where an edge is made of the levels of Au or Te or Se, other than s levels, it can change that carrier's mass severalfold, and the other values change with the mass.", "Masses are in electron masses, at the polar phonons' energy from each band edge, and α is the Fröhlich coupling. The model leaves out short-range forces, which can trap a carrier whatever its α.", "Here k is in the reciprocal vectors of the cell that is given.", "The remaining notes are on the crystal's structure and ground state.", "Without spin–orbit coupling, a narrow gap in r²SCAN+rVV10 of a compound of Sb, Te, Hg or Tl can be too wide as well as too narrow."], "caution": "Some of these results are doubtful; see the notes after them.", "values": {"electron_frohlich_coupling": 0.161, "electron_polaron_binding_meV": 2.3, "electron_polaron_mass_m_e": 0.42, "hole_frohlich_coupling": 0.151, "hole_polaron_binding_meV": 2.1, "hole_polaron_mass_m_e": 0.33, "mean_longitudinal_polar_phonon_meV": 14}, "structure": {"cell": {"a": 8.468, "b": 8.817, "c": 6.085}, "sites": [["Au", "2a", 0, 0, 0], ["Au", "4c", 0.25, 0.25, 0.4862], ["Nb", "2a", 0, 0, 0.495], ["Te", "4d", 0.2668, 0, 0.2345], ["Se", "4e", 0, 0.2304, 0.7309]], "relaxed_in": "r²SCAN+rVV10", "starting_structure": "a calculated one from the Open Quantum Materials Database"}, "ground_state": {"method": "r²SCAN+rVV10", "program": "dft", "energy_above_hull_meV_per_atom": 129, "magnetic_order": "none"}, "notes_on_the_results": {"notes": ["ε∞ is 9.12 and ε₀ is 9.83, and 1/ε∞ − 1/ε₀, as a mean over directions, is 0.00783. The longitudinal polar modes that screen most lie between 9 and 32 meV. One mean stands for them only roughly.", "Electrons, at Γ: the conductivity mass is 0.41, and α uses ⟨√m⟩² = 0.41. Summed over the polar modes, α is 0.16, and with a mean phonon of 14 meV the length √(ħ/2mω) is 25.6 Å. The polaron is bound by 2.3 meV, and its mass is 0.42.", "Holes, at the zone-boundary point k = (0, 1, 0.5): the conductivity mass is 0.32, and α uses ⟨√m⟩² = 0.35. Summed over the polar modes, α is 0.15, and with a mean phonon of 14 meV the length √(ħ/2mω) is 27.8 Å. The polaron is bound by 2.1 meV, and its mass is 0.33. By direction and band, the masses run from about 0.19 to 0.78 or more, so one mass stands for them only roughly.", "With so narrow a calculated gap, ε∞ and a light band's mass can be far off, and the polarons' values with them."]}, "run_times": {"this_property": ["r²SCAN+rVV10 finite-difference Γ-point phonons with their ground state (8 atoms, 96 k-points): 90 s on 16 vCPUs (Intel Xeon).", "r²SCAN DFPT permittivity and Born charges with their ground state (8 atoms, 96 k-points, further k-points of its own for the field's response): 99 s on 16 vCPUs (Intel Xeon).", "r²SCAN+rVV10 single point with band energies, 4 runs (8 atoms, 36 k-points): from 7 s (bands at 6 k-points) to 19 s (bands at 56 k-points) on 4 vCPUs (Intel Xeon), summing to 54 s.", "Together these used 54 vCPU-minutes."]}}